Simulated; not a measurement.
{"formula": "ScAg6Zn8", "space_group": "R-3", "property": "Bader charges", "method": {"name": "r²SCAN, with Bader's analysis of the density", "program": "our DFT code", "known_error": "In our tests on over 100 crystals, our DFT code's and VASP's mean charges of an element differed by 0.01 e in the median, and by about 0.3 e at most, in perchlorates, where our DFT code's match a calculation with all the electrons."}, "notes": ["Sites are numbered by element in the order of the structure's list, and are given only where an element's atoms differ by 0.05 e or more.", "A Bader charge is not an oxidation state: in a salt it's usually smaller, and in an alloy it also counts how the atoms share the space.", "Our own script averages the atoms' charges, and gives any maximum of the density on a bond between two like atoms of a non-metal or metalloid to those atoms.", "Electrons between the atoms, as in an electride, count as an atom's unless the density has a maximum there."], "values": {"mean_charges_e": {"Sc": 1.58, "Ag": -0.3, "Zn": 0.03}, "charges_of_unlike_sites_e": {"Zn1": -0.03, "Zn2": 0.05}, "mean_basin_volumes_Å3": {"Sc": 12.4, "Ag": 19.2, "Zn": 15.2}}, "structure": {"cell": {"a": 7.566, "c": 15.06}, "sites": [["Sc", "3a", 0, 0, 0], ["Ag", "18f", 0.0324, 0.2354, 0.6409], ["Zn", "6c", 0, 0, 0.2088], ["Zn", "18f", 0.0042, 0.324, 0.1415]], "relaxed_in": "r²SCAN", "starting_structure": "a calculated one from the Alexandria database"}, "ground_state": {"method": "r²SCAN", "program": "our DFT code", "energy_above_hull_meV_per_atom": 110, "magnetic_order": "none"}, "run_times": {"this_property": ["Our DFT code, r²SCAN single point with Bader charges (15 atoms, 448 k-points): 31 s on 16 vCPUs (Intel Xeon)."]}}